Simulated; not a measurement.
{"material": "WTeSe on MoSe₂", "family": "stacked monolayers of transition-metal dichalcogenides", "design": {"first": "MoSe2", "second": "WTeSe"}, "what": "The band offsets of one monolayer on another. The barrier for an electron is the second sheet's conduction edge less the first's, and for a hole the first's valence edge less the second's. Where a sheet's two faces are of different elements, the one named last faces the other sheet. A polar sheet's free structure may be given either way up. No sheet's stability was tested. Structures are Cartesian, in Å.", "method": "Each free sheet is relaxed in r²SCAN+rVV10 within its structure type, after a rough relaxation in PBEsol. Its band edges against the vacuum are HSE06's, with r²SCAN's shift by spin–orbit coupling. A slightly strained common cell, relaxed in r²SCAN+rVV10, adds the dipole that joining makes. It stands for a twisted or incommensurate stack, on which the spacing and binding depend. The sheets' mixing of states and screening of each other are left out, as are excitons, and an alloy is one ordered cell. All is in VASP, without spin polarisation.", "check_against_measurements": {"summary": "Five measured barriers for electrons, all between dichalcogenides of Mo, W or Pt, were missed by 0.07 eV on average, and the difference between two that share a sheet by 0.13 eV, against 0.29 for predicting no change. Three are differences of excitons' energies that neglect their binding, so are probably too small (Baranowski 2017, Catanzaro 2023, Zhao 2024), one is converted from a valence offset (Li 2021, with Goryca 2019's gaps), and the only one from tunnelling spectra was missed by 0.26 eV (Zhang 2025). No polar sheet, no sheet of Zr, Hf or Pd, and no gap or binding energy was checked.", "properties": {"barrier for electrons": {"bar": "missed, with only five measured junctions and four independent changes, where it asks for six of each (their error in a change was 0.13 eV, against 0.29 for predicting none)", "least_change_taken_as_resolved": "0.3 eV"}}, "failed": {"barrier for holes": "an error in a change of 1.12 eV, against a bar of 0.35 and 1.07 for predicting no change, mostly through three doubtful measurements among nine"}}, "caution": "Some of these results are doubtful; see the notes after them.", "first": {"name": "MoSe2", "formula": "MoSe2", "structure_type": "trigonal prisms, like MoS₂", "edges_against_the_facing_vacuum_eV": {"r2SCAN": {"valence": -5.551, "conduction": -3.987}, "HSE06": {"valence": -5.744, "conduction": -3.84}, "HSE06_with_spin_orbit_shift": {"valence": -5.643, "conduction": -3.849}}, "edges_in_this_cell's_zone": ["K", "K"], "gap_eV": 1.795, "least_direct_gap_eV": 1.795, "vacuum_rise_from_far_to_facing_side_eV": 0.0, "before_relaxing": {"symbols": ["Se", "Mo", "Se"], "cell": [[3.3536, 0.0, 0.0], [-1.6768, 2.904303, 0.0], [0.0, 0.0, 17.349461]], "positions": [[-0.0, 1.936202, 7.0], [0.0, 0.0, 8.674731], [-0.0, 1.936202, 10.349461]]}, "relaxed": {"symbols": ["Se", "Mo", "Se"], "cell": [[3.307754, 0.0, 0.0], [-1.653877, 2.864599, 0.0], [0.0, 0.0, 17.318361]], "positions": [[-0.0, 1.909733, 7.0], [-0.0, 0.0, 8.65918], [-0.0, 1.909733, 10.318361]]}}, "second": {"name": "WTeSe", "formula": "WTeSe", "structure_type": "trigonal prisms, like MoS₂", "edges_against_the_facing_vacuum_eV": {"r2SCAN": {"valence": -5.487, "conduction": -4.011}, "HSE06": {"valence": -5.675, "conduction": -3.876}, "HSE06_with_spin_orbit_shift": {"valence": -5.42, "conduction": -3.926}}, "edges_in_this_cell's_zone": ["K", "K"], "gap_eV": 1.493, "least_direct_gap_eV": 1.493, "vacuum_rise_from_far_to_facing_side_eV": 0.772, "before_relaxing": {"symbols": ["Se", "W", "Te"], "cell": [[3.3667, 0.0, 0.0], [-1.68335, 2.915648, 0.0], [0.0, 0.0, 17.626594]], "positions": [[-0.0, 1.943765, 7.0], [0.0, 0.0, 8.681272], [-0.0, 1.943765, 10.626594]]}, "relaxed": {"symbols": ["Se", "W", "Te"], "cell": [[3.420132, 0.0, 0.0], [-1.710066, 2.961921, 0.0], [0.0, 0.0, 17.471381]], "positions": [[-0.0, 1.974614, 7.0], [-0.0, 0.0, 8.614194], [-0.0, 1.974614, 10.471381]]}}, "alignment": "type I, with both carriers lowest in WTeSe", "barriers_from_first_into_second_eV": {"electron": -0.099, "hole": -0.203}, "stack": {"principal_strains": [[0.0171, 0.0171], [-0.0163, -0.0163]], "spacing_A": 3.526, "rigid_binding_meV_per_A2": 17.43, "rise_of_second_sheet_by_the_dipole_eV": -0.021, "before_relaxing": {"symbols": ["Se", "Mo", "Se", "Se", "Mo", "Se", "Se", "Mo", "Se", "Se", "Mo", "Se", "Se", "Mo", "Se", "Se", "Mo", "Se", "Se", "Mo", "Se", "Se", "W", "Te", "Se", "W", "Te", "Se", "W", "Te", "Se", "W", "Te", "Se", "W", "Te", "Se", "W", "Te", "Se", "W", "Te"], "cell": [[8.901398, 0.0, 0.0], [4.450699, 7.708837, 0.0], [0.0, 0.0, 24.065742]], "positions": [[8.901397, 5.139224, 7.0], [10.80884, 5.506312, 8.65918], [8.901397, 5.139224, 10.318361], [6.358141, 2.9367, 7.0], [8.265584, 3.303787, 8.65918], [6.358141, 2.9367, 10.318361], [3.814884, 0.734175, 7.0], [5.722327, 1.101262, 8.65918], [3.814884, 0.734175, 10.318361], [5.722327, 6.240487, 7.0], [7.629769, 6.607574, 8.65918], [5.722327, 6.240487, 10.318361], [3.17907, 4.037962, 7.0], [5.086513, 4.40505, 8.65918], [3.17907, 4.037962, 10.318361], [9.537212, 1.835437, 7.0], [2.543256, 2.202525, 8.65918], [9.537212, 1.835437, 10.318361], [11.444654, 7.341749, 7.0], [0.0, 0.0, 8.65918], [11.444654, 7.341749, 10.318361], [9.211398, 5.309224, 13.594361], [10.483026, 6.777574, 15.208555], [9.211398, 5.309224, 17.065742], [8.575584, 2.005437, 13.594361], [9.847212, 3.473787, 15.208555], [8.575584, 2.005437, 17.065742], [6.032327, 4.207962, 13.594361], [7.303955, 5.676312, 15.208555], [6.032327, 4.207962, 17.065742], [5.396513, 0.904175, 13.594361], [6.668141, 2.372525, 15.208555], [5.396513, 0.904175, 17.065742], [2.853256, 3.1067, 13.594361], [4.124885, 4.57505, 15.208555], [2.853256, 3.1067, 17.065742], [6.668141, 7.511749, 13.594361], [3.489071, 1.271262, 15.208555], [6.668141, 7.511749, 17.065742], [12.390468, 6.410487, 13.594361], [0.31, 0.17, 15.208555], [12.390468, 6.410487, 17.065742]]}, "relaxed": {"symbols": ["Se", "Mo", "Se", "Se", "Mo", "Se", "Se", "Mo", "Se", "Se", "Mo", "Se", "Se", "Mo", "Se", "Se", "Mo", "Se", "Se", "Mo", "Se", "Se", "W", "Te", "Se", "W", "Te", "Se", "W", "Te", "Se", "W", "Te", "Se", "W", "Te", "Se", "W", "Te", "Se", "W", "Te"], "cell": [[8.901398, 0.0, 0.0], [4.450699, 7.708837, 0.0], [0.0, 0.0, 24.323574]], "positions": [[8.901362, 5.139231, 7.0], [10.808781, 5.506992, 8.639969], [8.899045, 5.137921, 10.275566], [6.358469, 2.93666, 7.000204], [8.265662, 3.302727, 8.639703], [6.358398, 2.933114, 10.283495], [3.814528, 0.734045, 7.000276], [5.721764, 1.101073, 8.639642], [3.814627, 0.73524, 10.284611], [5.722311, 6.240481, 7.000326], [7.628774, 6.60802, 8.640445], [5.721508, 6.239027, 10.284385], [3.179083, 4.038351, 7.00008], [5.087323, 4.405024, 8.640365], [3.180736, 4.041121, 10.280536], [9.537276, 1.835413, 7.000078], [2.54402, 2.203133, 8.639873], [9.541415, 1.835261, 10.280324], [11.444645, 7.341651, 7.000234], [-5.2e-05, -0.000368, 8.641449], [11.441964, 7.344165, 10.28318], [9.213677, 5.310552, 13.814594], [10.484281, 6.778393, 15.442571], [9.211231, 5.309154, 17.323574], [8.57111, 2.006655, 13.808858], [9.847193, 3.473191, 15.443295], [8.575722, 2.005422, 17.322953], [6.031532, 4.209773, 13.806298], [7.303216, 5.676951, 15.44248], [6.032068, 4.208049, 17.322793], [5.397607, 0.904863, 13.804258], [6.667287, 2.373694, 15.442336], [5.396622, 0.904355, 17.322962], [2.852481, 3.102392, 13.808804], [4.124515, 4.574504, 15.441574], [2.853106, 3.106534, 17.323327], [6.66946, 7.512912, 13.805292], [3.489441, 1.270058, 15.442668], [6.668101, 7.511685, 17.322769], [12.391887, 6.40843, 13.806093], [0.310448, 0.169642, 15.440969], [12.3907, 6.410463, 17.322819]]}}, "notes_on_the_results": {"warnings": ["One barrier is too near zero for this method to settle the type of alignment."]}, "run_times": ["r²SCAN+rVV10 relaxation of a free sheet in VASP, on 10×10 k-points (3 atoms): 293 s on 16 vCPUs (Intel Xeon).", "r²SCAN and HSE06 bands of a free sheet in VASP, on 18×18 k-points, 2 runs (3 atoms): 241 to 258 s each on 16 vCPUs (Intel Xeon).", "r²SCAN bands of a free sheet with spin–orbit coupling in VASP, on 36×36 k-points, 2 runs (3 atoms): 333 to 449 s each on 16 vCPUs (AMD EPYC, Intel Xeon).", "r²SCAN+rVV10 relaxation of a free sheet in VASP, on 9×9 k-points (3 atoms): 325 s on 16 vCPUs (Intel Xeon).", "r²SCAN+rVV10 search for the stack's spacing in VASP, on 3×3 k-points, 2 runs (42 atoms): 1,140 to 2,278 s each on 16 vCPUs (AMD EPYC).", "r²SCAN+rVV10 relaxation of the stack in VASP, on 3×3 k-points, 2 runs (42 atoms): 1,106 to 1,327 s each on 16 vCPUs (AMD EPYC, Intel Xeon).", "r²SCAN+rVV10 energy and dipole of the stack in VASP, on 3×3 k-points (42 atoms): 558 s on 16 vCPUs (AMD EPYC).", "r²SCAN+rVV10 energy and dipole of the stack's lower sheet in VASP, on 3×3 k-points (21 atoms): 736 s on 16 vCPUs (AMD EPYC).", "r²SCAN+rVV10 energy and dipole of the stack's upper sheet in VASP, on 3×3 k-points (21 atoms): 444 s on 16 vCPUs (AMD EPYC)."]}